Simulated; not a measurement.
{"fragment": "Al(C2H5)(EtCp)", "formula": "AlC9H14", "abbreviations": {"EtCp": "ethylcyclopentadienyl, C7H9"}, "face": "NiAl(110)", "about": "Part of a network of reactions for the thermal atomic layer deposition of NiAl on itself. The slab was cut from the crystal at rev-vdW-DF2's lattice (a = 2.881 Å), and is 6.2 Å thick, with its lowest 50% of atoms held and Al and Ni outermost. In rev-vdW-DF2 it had the lowest surface energy of 8 endings of 5 low-index faces that aren't polar, each in its smallest cell, at chemical potentials midway between those of the film's equilibria with its two neighbouring solids. In rev-vdW-DF2's tests of this slab with Cl, CO and an adatom, a finer k-mesh than the energies' moved an energy of adsorption by up to 0.02 eV (1.2%), a wider cell (where the site was the same) by 0.01 eV (1.1%), and more held layers by 0.04 eV (2.9%), where the percentages are of those energies' mean size.", "method": "Plane-wave PAW DFT. rev-vdW-DF2 made the structures and vibrations, from starts that learned potentials proposed, and r²SCAN+rVV10, optB88-vdW and RPBE are single points on those structures. optB88-vdW is close kin to rev-vdW-DF2, so their agreement shows little, and RPBE has no dispersion, so it binds large fragments too weakly. A star marks what is adsorbed. Each fragment is alone in its cell on a clean face, where a film that grows is crowded and rough. Energies are electronic, with no zero-point energy unless they say so. The slab is Al56Ni56, with its lowest 56 atoms held, in a cell of 1.64 nm² by 25 Å, with a dipole correction. Its k-mesh is 2×2 shifted for structures and 3×3 for energies, which are extrapolated from a Gaussian smearing of 0.2 eV. Each energy had a search for lower electronic states. rev-vdW-DF2's also tested for a magnet, and the other methods have spin only where it found one. Free molecules and solids were relaxed in rev-vdW-DF2 too, in cells and meshes of their own, and each method has one cutoff for them and the slab. Atoms count as bonded within 1.22 times the sum of their covalent radii plus 0.1 Å, and hollows of different stacking aren't told apart. Wavenumbers are with the slab held still, so by the reduced mass the stretch of a bond to one of its atoms is too low, by up to about half where that atom is much the lighter.", "search": "The learned potential PET-MAD relaxed 112 starts, which were made by docking it at random sites. It then tried 96 changes to the lowest. Another learned potential relaxed 144 more starts. DFT relaxed 4 of the proposed structures.", "known_errors": ["Against 9 binding energies of H, O and small molecules on Ru, Rh and Ir, derived from measurements, the mean absolute error was 0.33 eV (29% of the mean size) in rev-vdW-DF2, 0.49 (43%) in r²SCAN+rVV10, 0.33 (29%) in optB88-vdW and 0.29 (25%) in RPBE. In rev-vdW-DF2, all of them were too strong. RPBE's error is mostly that of NH₃ and two alkanes, which it binds too weakly or not at all. In rev-vdW-DF2, 7 differences between them of over 0.2 eV (0.61 on average) were 25% off, and 100% had the right sign. So rev-vdW-DF2 missed our pass mark (0.2 eV and 25%, with differences under 50% off and 85% right in sign). Trends between faces are barely tested. No measured case had a halogen, a precursor or a large ligand, or was on Mo or a compound.", "In all 26 whole reactions that were checked against tabulated enthalpies (of metal halides, carbonyls and RuO₄), all four methods put the way from the gaseous precursor to the film too far uphill, by a mean 1.6 to 1.9 eV a molecule (47% to 57% of the mean size). Their spread doesn't show this error, and how it's shared among the steps is unknown.", "A random 75 early fragments were searched again, about three times as hard and from another seed. In rev-vdW-DF2 that found a state over 0.1 eV lower (3% of a mean formation energy) in 6 of them, by at most 0.8 eV. The larger ones among them had had about 50 to 65 starts on PET-MAD, where later ones have 112."], "first_starts_that_became_something_else_on_PET-MAD": {"Al(EtCp)* + C2H5*": 2}, "formation_energy_eV": {"reaction": "Al(solid) + 9 CH4(g) → Al(C2H5)(EtCp)* + 11 H2(g)", "rev-vdW-DF2": 6.9, "r²SCAN+rVV10": 7.83, "optB88-vdW": 6.69, "RPBE": 9.51, "range": "2.82 eV, 36% of their mean size (1.14 eV without RPBE)", "signs": "agree"}, "in_rev-vdW-DF2": {"bonded": "Al to 2 Al and 2 Ni; C to 1 Al", "bonds_to_the_slab_Å": {"Al1–Ni(s)": [2.42, 2.62], "Al1–Al(s)": [2.89, 2.95], "C17–Al(s)": [2.49]}, "own_bonds_Å": {"Al1–C2": 2.01, "C2–C5": 1.54, "C9–C13": 1.52, "C13–C16": 1.49, "C16–C17": 1.43, "C17–C19": 1.43, "Al1–C21": 2.34, "C19–C21": 1.4, "Al1–C23": 2.23, "C16–C23": 1.41, "C21–C23": 1.46}, "bader_charge_e": 0.32, "bader_charges_e": {"Al1": 1.74, "C2": -0.64, "C5": 0.02, "C9": 0.03, "C13": 0.04, "C16": -0.02, "C17": -0.27, "C19": -0.07, "C21": -0.27, "C23": -0.33}, "work_function_eV": {"clean": 4.87, "with_it": 4.42}, "d_band_centre_of_the_bonded_atoms_when_clean_eV": -1.54, "largest_move_of_a_slab_atom_Å": 0.17, "wavenumbers_cm-1": "45 50 57 64 76 88 99 112 118 144 167 185 215 222 238 268 288 327 421 548 567 588 613 620 714 742 750 789 822 846 891 904 929 968 981 990 1027 1045 1051 1064 1154 1176 1201 1204 1238 1297 1337 1360 1365 1372 1378 1394 1401 1434 1442 1448 1451 1469 2712 2900 2908 2926 2935 2949 2962 2969 2991 3012 3073 3096 3110 3119", "poses_and_their_eV_above_it_on_the_structures_mesh": [["Al to 2 Al and 2 Ni; C to 1 Al", 0.0], ["Al to 2 Al and 2 Ni", 0.04], ["Al to 2 Al and 2 Ni", 0.07]], "structure_Å": "Al1 0.00 0.00 1.97; C2 -0.33 -1.52 3.23; H3 -1.09 -2.20 2.80; H4 -0.80 -1.09 4.13; C5 0.92 -2.32 3.62; H6 0.70 -3.09 4.37; H7 1.71 -1.67 4.05; H8 1.37 -2.84 2.76; C9 3.73 1.17 3.85; H10 3.45 0.26 3.31; H11 3.42 1.06 4.90; H12 4.83 1.25 3.84; C13 3.10 2.41 3.21; H14 3.45 3.33 3.71; H15 3.49 2.50 2.17; C16 1.61 2.41 3.15; C17 0.80 3.45 2.63; H18 1.15 4.47 2.44; C19 -0.57 3.08 2.78; H20 -1.43 3.71 2.54; C21 -0.62 1.80 3.33; H22 -1.52 1.31 3.72; C23 0.75 1.37 3.57; H24 1.05 0.54 4.21; Al(s) 1.10 -1.82 -0.08; Al(s) -1.35 1.60 -0.03; Ni(s) -1.26 -0.89 -0.14; Ni(s) 1.02 0.67 -0.13; Al(s) 1.05 3.19 0.16"}, "run_times": ["a search for a fragment's poses with the learned potential PET-MAD (136 atoms): 1,260 s on 16 vCPUs (AMD EPYC).", "relaxations with a learned potential, and not DFT (136 atoms): 41 s on one shared H100.", "rev-vdW-DF2 relaxation of a slab, 5 runs (112 to 136 atoms): 39 to 842 s each on 16 vCPUs (AMD EPYC, Intel Xeon).", "rev-vdW-DF2 single point on a slab, with a search for lower electronic states, 4 runs (112 to 136 atoms): 30 to 617 s each on 16 vCPUs (AMD EPYC).", "r²SCAN+rVV10 single point on a slab, with a search for lower electronic states, 2 runs (112 to 136 atoms): 181 to 223 s each on 16 vCPUs (AMD EPYC).", "optB88-vdW single point on a slab, with a search for lower electronic states, 2 runs (112 to 136 atoms): 49 to 81 s each on 16 vCPUs (AMD EPYC).", "RPBE single point on a slab, with a search for lower electronic states, 2 runs (112 to 136 atoms): 39 to 71 s each on 16 vCPUs (AMD EPYC).", "rev-vdW-DF2 force constants of an adsorbate by finite differences in the DFT code, 4 runs (136 atoms): 705 to 1,056 s each on 16 vCPUs (AMD EPYC)."]}